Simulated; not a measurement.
{"formula": "Mg2VNi3Sb3", "space_group": "Cc", "property": "Bader charges", "method": {"name": "r²SCAN, with Bader's analysis of the density", "program": "our DFT code", "known_error": "In our tests on over 100 crystals, our DFT code's and VASP's mean charges of an element differed by 0.01 e in the median, and by about 0.3 e at most, in perchlorates, where our DFT code's match a calculation with all the electrons."}, "notes": ["Sites are numbered by element in the order of the structure's list, and are given only where an element's atoms differ by 0.05 e or more.", "A Bader charge is not an oxidation state: in a salt it's usually smaller, and in an alloy it also counts how the atoms share the space.", "Our own script averages the atoms' charges, and gives any maximum of the density on a bond between two like atoms of a non-metal or metalloid to those atoms.", "The values leave out spin–orbit coupling."], "caution": "The crystal's structure or ground state is in some doubt; see the notes after the results.", "structure": {"cell": {"a": 7.28, "b": 12.596, "c": 7.276, "beta": 109.42}, "sites": [["Mg", "4a", 0, 0.0834, 0], ["Mg", "4a", 0.0065, 0.2497, 0.5001], ["V", "4a", 0.0076, 0.4165, 0.0053], ["Ni", "4a", 0.3564, 0.4161, 0.1193], ["Ni", "4a", 0.3884, 0.2377, 0.6196], ["Ni", "4a", 0.3913, 0.0743, 0.1388], ["Sb", "4a", 0.2506, 0.0823, 0.7566], ["Sb", "4a", 0.2551, 0.4137, 0.7485], ["Sb", "4a", 0.2571, 0.2462, 0.2502]], "relaxed_in": "r²SCAN", "starting_structure": "a calculated one from the Open Quantum Materials Database"}, "values": {"mean_charges_e": {"Mg": 1.61, "V": 1.12, "Ni": -0.86, "Sb": -0.59}, "charges_of_unlike_sites_e": {"Ni1": -0.89, "Ni2": -0.89, "Ni3": -0.81, "Sb1": -0.61, "Sb2": -0.59, "Sb3": -0.55}, "mean_basin_volumes_Å3": {"Mg": 5.8, "V": 11.7, "Ni": 16.9, "Sb": 27.8}}, "ground_state": {"method": "r²SCAN", "program": "our DFT code", "energy_above_hull_meV_per_atom": 0, "magnetic_order": "none"}, "notes_on_the_results": {"notes": ["The remaining notes are on the crystal's structure and ground state.", "Without spin–orbit coupling, a narrow gap in r²SCAN of a compound of Sb, Te, Hg or Tl can be too wide as well as too narrow."]}, "run_times": {"this_property": ["Our DFT code, r²SCAN single point with Bader charges (18 atoms, 5×5×5 k-mesh): 36 s on 16 vCPUs (AMD EPYC)."]}}